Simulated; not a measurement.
{"formula": "Sr3VRuO7", "space_group": "I4/mmm", "property": "random alloy", "of": {"alloy": "Sr3(V1-xRux)2O7", "x": 0.5}, "method": {"name": "r²SCAN+U (U = 1 eV on V) on a special quasirandom cell of 96 atoms, at 0 K and without the entropy of mixing; the gap is HSE06's without spin–orbit coupling, from that cell's highest filled level to its lowest empty one", "program": "The DFT code, and icet 4.0 for the arrangement", "known_error": "In our tests on 44 magnetic insulators of 3d metals, HSE06 missed the measured gap, mostly an edge of absorption, by 0.7 eV on average, and was usually too wide."}, "notes": ["The gap is that of one small arrangement, whose outermost levels may lie on a few atoms, so it can differ in a larger cell.", "In our tests two codes' mixing energies differed by up to 1.3 meV per atom, which here would be 0.03 eV in the interaction parameter.", "HSE06 can hold up the moments of an open d shell, and open a false gap in a compound that is really a metal, or make a real gap far too wide.", "r²SCAN+U can choose the wrong magnetic order for an end member, or give one to a crystal that really has none.", "Spin–orbit coupling is left out, though it is strong on Ru, and can change or remove the moments, and with them the order and any gap.", "The distances are means over each shared site's 6 nearest atoms.", "The formation energy is relative to fcc Sr (ferromagnetic in r²SCAN, unlike the real metal; the moments lower that metal by about 8 meV per Sr atom), hcp Ru, V's fitted energy and O₂'s fitted energy."], "caution": "Some of these results are doubtful; see the notes after them.", "structure": {"cell": {"a": 3.901, "c": 20.184}, "sites": [["Sr", "2a", 0, 0, 0], ["Sr", "4e", 0, 0, 0.1835], [{"V": 0.5, "Ru": 0.5}, "4e", 0, 0, 0.4031], ["O", "2b", 0, 0, 0.5], ["O", "4e", 0, 0, 0.3061], ["O", "8g", 0, 0.5, 0.0961]], "relaxed_in": "r²SCAN+U", "starting_structure": "one between the relaxed Sr3V2O7 and Sr3Ru2O7, both begun in the structure of Sr3V2O7, which is a measured one from the Crystallography Open Database"}, "values": {"band_gap_eV": 0.6, "mixing_energy_meV_per_atom": -7.6, "interaction_parameter_eV_per_shared_site": -0.182, "formation_energy_eV_per_atom": -2.655, "net_spin_moment_μB_per_atom": null, "mean_sizes_of_spin_moments_in_atomic_spheres_μB": {"Ru": 0.98, "V": 0.82, "O": 0.06}, "density_g_per_cm3": 5.7, "volume_Å3_per_atom": 12.8, "volume_above_vegards_law_percent": -0.5, "mean_nearest_neighbour_distances_Å": {"V–O": 1.93, "Ru–O": 1.97}}, "ground_state": {"method": "r²SCAN+U", "program": "dft", "energy_above_hull_meV_per_atom": 69}, "notes_on_the_results": {"notes": ["Those differ slightly, which adds to the error of any difference between the runs, and can by itself fail a check.", "By a learned potential, Sr3Ru2O7 would distort in this structure and gain 14 meV per atom. Its energy and volume leave that out, while the alloy's cell was free to distort, so the mixing energy may be too low, and the departure from Vegard's law may be the distortion's.", "Among measured and predicted phases the hull is of Sr3V2O8 (R-3m), Sr2RuO4 (Cmce) and Ru, and lies 77 meV per atom below the end members in this structure, from which the mixing energy is taken.", "The cell's spins were started in the antiferromagnetic order that was found for Sr3V2O7, with its ions' orbitals filled as in the end members. Another cell, which was started in Sr3Ru2O7's order, gave a mixing energy of −5.1 meV per atom, at x = 0.5. No other start was tried, so a lower state may exist, and a real alloy's spins may be disordered. The mixing energy is taken from each end member's own lowest state, which for Sr3Ru2O7 is ferromagnetic.", "Sr3V2O7 has no spin on some or all of the sites of O, whose spins were started all parallel, which needn't be their own order.", "A U can give moments to a compound with one d electron that really has none, as it does the metal SrVO₃, and VO₂, whose ions really pair. An end member here has similarly small moments, so the alloy's values may share that doubt.", "The structure is the supercell's average, in Sr3V2O7's symmetry, and the atoms lie up to 0.10 Å from its sites. A learned potential took the relaxation's first steps, and DFT finished it.", "The cell's net moment of 0.02 μB per atom doesn't count as a value, since it may depend on this one arrangement, and on how its spins were started."]}, "run_times": {"this_property": ["The learned potential PET-OMat, first guess at the structure, which DFT may not use (12 atoms): 11 s on 4 vCPUs (AMD EPYC).", "r²SCAN+U single point, 20 runs: from 7 s (12 atoms, 243 k-points, light settings) to 2.6 min (24 atoms, 160 k-points, spin-polarised) on 4 vCPUs, summing to 13 min.", "r²SCAN+U single point, 3 runs (24 atoms, 100 k-points, spin-polarised, light settings): 7 to 10 s each on 16 vCPUs (AMD EPYC), summing to 25 s.", "r²SCAN+U search for the lowest filling of the orbitals, 5 runs (spin-polarised, light settings): from 14 s to 29 min (both of those: 24 atoms, 15 k-points) on 4 vCPUs, summing to 53 min.", "r²SCAN+U relaxation, 2 runs (spin-polarised): 48 s (12 atoms, 256 k-points, 14 steps) and 75 s (24 atoms, 64 k-points, 7 steps) on 4 vCPUs.", "r²SCAN+U relaxation, 5 runs (24 atoms, spin-polarised): from 24 s (64 k-points, 3 steps) to 91 s (128 k-points, 2 steps) on 16 vCPUs, summing to 4.8 min.", "r²SCAN+U single point, 2 runs (spin-polarised): 46 s (12 atoms, 243 k-points, light settings) and 56 s (24 atoms, 36 k-points) on 4 vCPUs (Intel Xeon).", "r²SCAN+U single point (24 atoms, 100 k-points, spin-polarised, light settings): 18 s on 16 vCPUs (AMD EPYC).", "r²SCAN+U single point (96 atoms, 100 k-points, spin-polarised): 1.7 h on 32 vCPUs (Intel Xeon).", "r²SCAN+U single point with band energies, 2 runs (24 atoms, 189 k-points, spin-polarised): 38 s (bands at 12 k-points) and 97 s (bands at 100 k-points) on 4 vCPUs (Intel Xeon 6975P-C).", "The learned potential PET-MAD, first guess at the structure, which DFT may not use (12 atoms): 14 s on 4 vCPUs (AMD EPYC).", "r²SCAN single point, 5 runs (12 atoms): from 7 s (243 k-points, light settings) to 17 s (243 k-points, spin-polarised, light settings) on 4 vCPUs (AMD EPYC), summing to 57 s.", "r²SCAN single point, 14 runs (spin-polarised): from 9 s (12 atoms, 576 k-points, light settings) to 1.7 min (48 atoms, 180 k-points) on 16 vCPUs (AMD EPYC), summing to 5.5 min.", "r²SCAN relaxation, 5 runs (spin-polarised): from 12 s (12 atoms, 256 k-points, 8 steps) to 1.8 min (48 atoms, 180 k-points, 5 steps) on 16 vCPUs (AMD EPYC), summing to 3.5 min.", "r²SCAN single point with band energies (12 atoms, 784 k-points, bands at 157 k-points, spin-polarised): 22 s on 16 vCPUs (AMD EPYC).", "The learned potential PET-OMat, relaxations of the shaken end members, with the choice of their supercell, 2 runs (96 atoms): 1.9 to 2.1 min each on 4 vCPUs (AMD EPYC).", "icet and the learned potential PET-OMat, search for a special quasirandom structure, and its relaxation to start DFT from, 2 runs (96 atoms): 1.9 to 2.0 min each on 4 vCPUs (AMD EPYC).", "r²SCAN+U relaxation, unconverged, 2 runs (96 atoms, 48 k-points, spin-polarised, 6 steps): 2.8 to 3.6 h each on 32 vCPUs (AMD EPYC).", "r²SCAN+U relaxation, unconverged, 5 runs (96 atoms, 48 k-points, spin-polarised): from 27 min (7 steps) to 72 min (6 steps) on 16 vCPUs, summing to 4.1 h.", "r²SCAN+U relaxation, unconverged (96 atoms, 48 k-points, spin-polarised, 6 steps): 38 min on 32 vCPUs (AMD EPYC).", "r²SCAN+U relaxation, 2 runs (96 atoms, 48 k-points, spin-polarised): 13 min (3 steps) and 31 min (5 steps) on 16 vCPUs (AMD EPYC).", "r²SCAN+U relaxation (96 atoms, 100 k-points, spin-polarised, 9 steps): 71 min on 32 vCPUs (Intel Xeon).", "r²SCAN+U single point (24 atoms, 400 k-points, spin-polarised): 64 s on 16 vCPUs (AMD EPYC).", "r²SCAN+U single point (96 atoms, 100 k-points, spin-polarised): 9.6 min on 32 vCPUs (AMD EPYC).", "r²SCAN+U single point with band energies, 3 runs (96 atoms, 100 k-points, spin-polarised): from 9.4 min (bands at 15 k-points) to 16 min (bands at 108 k-points) on 32 vCPUs (AMD EPYC), summing to 37 min.", "HSE06 single point with band energies (96 atoms, 8 k-points, bands at 2 k-points, spin-polarised): 6.8 h on 32 vCPUs (AMD EPYC).", "PBEsol+U single point, 7 runs (96 atoms, 4 k-points, spin-polarised): 36 to 46 s each on 16 vCPUs, summing to 4.8 min.", "PBEsol+U search for the lowest filling of the orbitals (96 atoms, 4 k-points, spin-polarised, light settings): 20 min on 16 vCPUs (AMD EPYC).", "HSE06 single point with band energies (96 atoms, 8 k-points, bands at 2 k-points, spin-polarised): 7.6 min on 32 vCPUs (AMD EPYC).", "Together these used 656 vCPU-hours.", "Its runs, timed or not, include those on its pure end members."]}}